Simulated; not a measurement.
{"formula": "Bi6TeO12", "space_group": "R-3", "property": "point defect", "of": {"defect": "Te vacancy"}, "method": {"name": "HSE06 supercell at one k-point, with the atoms held where r²SCAN+rVV10 left them after a search in PBEsol, and corrected for its size", "program": "VASP 6.6.1, with our DFT code for the band gap and the permittivities, and pydefect 0.10.1 for the correction", "known_error": "This sort of defect wasn't checked systematically, but donors' levels deeper than 0.1 eV were 0.3 eV from measured ones on average, and anion vacancies' 0.5 eV."}, "notes": ["Charges from +4 to −6 were calculated, in a supercell of 76 atoms whose images lie 10.4 Å apart. There, at one mean-value k-point, away from Γ, VASP relaxed 47 defect structures with PBEsol, and then, with r²SCAN+rVV10, the best at each charge that the defect held. A relaxation stops, often at its first step in the second functional, once it is predicted to gain under 4 meV more in the first or 8 meV in the second, and that gain is counted. One that runs out of steps may have up to 50 meV left. The size correction (after Kumagai and Oba) uses a static permittivity of 21 to 40 by axis.", "Only the nearest neighbours are listed, so longer bonds may be left out.", "In such a compound of Bi, HSE06's gap may be too wide as well as too narrow, and the levels' depths err with it.", "The remaining notes are on the crystal's structure and ground state.", "Without spin–orbit coupling, a wide gap in r²SCAN+rVV10 of an oxide of Bi is typically within about 10% of the measured edge of absorption.", "With spin–orbit coupling a gap in r²SCAN+rVV10 is usually too narrow, so it needn't be nearer the real one than the gap without."], "caution": "Some of these results are doubtful; see the notes after them.", "structure": {"cell": {"a": 10.41, "c": 9.317}, "sites": [["Bi", "18f", 0.0465, 0.2393, 0.6558], ["Te", "3a", 0, 0, 0], ["O", "18f", 0.0428, 0.172, 0.8845], ["O", "18f", 0.039, 0.2019, 0.3902]], "relaxed_in": "r²SCAN+rVV10", "starting_structure": "a calculated one from the Open Quantum Materials Database"}, "values": {"host_band_gap_eV": 3.52, "stable_charges": null, "transition_levels": [{"charges": "+3/+2", "above_valence_band_eV": null, "below_conduction_band_eV": null}, {"charges": "+2/+1", "above_valence_band_eV": null, "below_conduction_band_eV": null}, {"charges": "+1/-4", "above_valence_band_eV": null, "below_conduction_band_eV": null}, {"charges": "-4/-6", "above_valence_band_eV": null, "below_conduction_band_eV": null}]}, "ground_state": {"method": "r²SCAN+rVV10", "program": "our DFT code", "energy_above_hull_meV_per_atom": 17, "magnetic_order": "none"}, "notes_on_the_results": {"notes": ["VASP then ran HSE06 on ten of the defect's structures and on the perfect cell, with the atoms held. Those are the states that were stable in r²SCAN or might become so, and the hybrid hasn't tested any other charge. The valence-band top is the perfect cell's highest level, moved by r²SCAN's step from its k-point to the true top, and the gap of 3.5 eV is HSE06's by our DFT code. These values leave out spin–orbit coupling, which narrows the ground state's gap by 0.23 eV.", "The study in r²SCAN has these doubts. At a charge of +3, but for the move of the valence-band top to HSE06's, holes are bound hardly more deeply than in the perfect crystal, if at all, and may lie on the host. So that charge isn't counted. The closed shell at a charge of +2 came out unstable beside a stable open one, from whose structure it wasn't started. So a lower form or spin of it may have been missed, and its energy and levels aren't settled. The closed shell at a charge of 0 came out unstable beside a stable open one, from whose structure it wasn't started. So a lower form or spin of it may have been missed, and its energy and levels aren't settled. That charge may be the lowest in mid-gap, so the energy there isn't settled. Whether a charge more positive than −5 is stable isn't known, since that turns on an energy that this method can't give. The hybrid ran only on its structures, so a level beside a charge of +3, +2 and 0 isn't settled here either.", "As the Fermi level rises through the gap, the defect's charge seems to go from +3 to +2, then +1, then −4, then −6. (+3/+2) isn't settled, and came out 0.45 eV above the valence-band top and 3.07 eV below the conduction-band bottom. (+2/+1) isn't settled, and came out 0.62 eV above the valence-band top and 2.90 eV below the conduction-band bottom. (+1/−4) isn't settled, and came out 1.22 eV above the valence-band top and 2.30 eV below the conduction-band bottom. It takes more than one electron at once (negative U), and there the charge 0 lies 0.03 eV higher, −1 lies 0.02 eV higher, −2 lies 0.20 eV higher and −3 lies 0.11 eV higher. (−4/−6) isn't settled: at a charge of −5, the search for a trapped hole found only one that has at most a quarter of its orbital on any one atom, and whose depth this method can't give. Such a carrier can still be a small polaron that one atom shares with its neighbours. By r²SCAN or r²SCAN+rVV10, with the self-interaction taken out, most that we examined had over two thirds of their orbital on seven atoms. Whatever that state's energy, the charges −4 and −6 cross 1.87 eV above the valence-band top and 1.65 eV below the conduction-band bottom. The charge of −4 may not be stable at all, since the state at a charge of −5 may lie lower.", "Counting from the valence-band top, the study from r²SCAN+rVV10's energies, in the same gap, has (+4/+3) at 0.35 eV; (+3/+1) at 0.67 eV; (+1/−1) at 1.12 eV; (−1/−3) at 1.12 eV; (−3/−4) at 1.25 eV; (−4/−6) unsettled at 1.89 eV. Not all of that study's levels are settled.", "At a charge of −6, its 6 nearest O (at first 1.94 Å away) move about 0.55 Å outwards. At a charge of −4, its 6 nearest O (at first 1.94 Å away) move about 0.55 Å outwards. At a charge of +1, with one unpaired electron and 91% of the atoms' spin on three O, one O atom nearby moves 1.9 Å, into the empty site, and then has 2 O at 1.37 Å. At a charge of +2, one O atom nearby moves 2.2 Å, into the empty site, and then has 2 O at 1.39 to 1.48 Å, while one other O atom moves 1.4 Å, and 4 atoms have between them formed 3 O–O bonds of 1.39 to 1.48 Å. At a charge of +3, with one unpaired electron and 84% of the atoms' spin on two O, one O atom nearby moves 1.6 Å towards the site, and then has 1 O at 1.30 Å, while 3 other O atoms move 0.8 to 1.4 Å, and 4 atoms have between them formed 2 O–O bonds of 1.30 Å.", "At a charge of +1, HSE06 leaves a force of 1.5 eV/Å, net of any in the perfect cell, on an atom, so that state might gain up to some tenths of an eV by relaxing.", "At a charge of −4 or above, the vacancy's holes can bond the anions around it in many ways. So further starting structures brought those anions together, or moved one towards the empty site. The most promising new structures, if any, were also relaxed in r²SCAN+rVV10, and count where it finds them clearly lower. A still lower one isn't ruled out. At a charge of −6 the correction for the cell's size is 3.9 eV. It takes the charge as a point, and hasn't been tested here at so high a charge, so what rests on that state is less sure than usual."]}, "run_times": {"this_property": ["Our DFT code, r²SCAN single point (19 atoms, 54 k-points): 9 s on 4 vCPUs (AMD EPYC).", "Our DFT code, r²SCAN single point (19 atoms, 144 k-points): 9 s on 16 vCPUs (AMD EPYC).", "Our DFT code, r²SCAN single point with band energies, 3 runs (19 atoms, 54 k-points): from 9 s (bands at 48 k-points) to 12 s (bands at 68 k-points) on 16 vCPUs (AMD EPYC), summing to 30 s.", "Our DFT code, r²SCAN single point with band energies (19 atoms, 80 k-points, bands at 4 k-points): 12 s on 4 vCPUs (AMD EPYC).", "Our DFT code, HSE06 single point with band energies (19 atoms, 54 k-points, bands at 3 k-points): 1.8 min on 16 vCPUs (AMD EPYC).", "Our DFT code, r²SCAN DFPT Γ-point phonons, permittivity and Born charges with their ground state (19 atoms, 54 k-points, further k-points of its own for the field's response): 49 s on 16 vCPUs (AMD EPYC).", "pydefect, finite-size charge corrections, 75 runs: 2 to 5 s each on 4 vCPUs, summing to 3.8 min.", "Its runs, timed or not, include those on the perfect crystal, and the semilocal search for the defect's structures."]}}